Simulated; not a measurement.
{"material": "VB₂ on AlGaN₂(10-10)", "family": "contacts to nitride semiconductors", "design": {"semiconductor": "AlGaN2", "face": "(10-10)", "contact": "VB2"}, "name": "VB₂ on AlGaN₂(10-10)", "semiconductor": "AlGaN2", "semiconductor_face": "(10-10)", "contact": "VB2", "contact_structure": "relaxed from COD 2107290", "contact_space_group": "P6/mmm", "spin": "none, so any magnetic order is left out", "terminating_element": null, "segregated_element": null, "method": "Periodic cells of alternating semiconductor and contact, each with two interfaces and its own orientation of the contact, which takes the strain. The learned potential PET-MAD chose each cell's endings and arrangement. Our DFT code then relaxed all but the semiconductor's middle in r²SCAN (PAW, 480 eV). A barrier joins r²SCAN's Fermi level to the bulk's HSE06 band edges through the electrostatic potential in that middle, with spin–orbit coupling in the valence edge. It is the named face's, and the interface energy is the mean of that face's and the opposite one's. The interface energy is against the bulk semiconductor and the strained contact, whose strain energy is the learned potential's, at the chemical potentials given, which are in the middle of any range that is left free, and against the pure element for any added atoms. That with no reservoir has each cell at the potentials that favour it least, of those that the two crystals allow with the difference between the two mixed elements held as given. A relaxation has settled once its forces are under 0.12 eV/Å and the next step promises under 0.03 eV, or once they are under 0.35 eV/Å and two steps have gained under 0.03 eV.", "check_against_measurements": {"summary": "This method failed its comparison with measurements on such contacts. Against published electron barriers of 13 contacts on GaN and AlN, it was 1.16 eV off (root mean square), though studies of n-type and p-type layers differ by more than that among themselves. Within one study, the difference between two contacts was 1.00 eV off, which is worse than the 0.42 eV of predicting none. AlGaN₂, BN, most compounds and interface energies are unchecked. That comparison came before the search was made to favour stoichiometric faces, and a rerun of most of its cases was still worse than predicting none. The calculated gaps of GaN and AlN are 3.15 and 5.61 eV, against a measured 3.43 (Liu et al., MRS Proceedings) and 6.02 (Physical Review B 82, 075208, 2010). So these values are this method's, and aren't known to be a real contact's.", "properties": {}}, "notes": ["this face is nonpolar, but the ordered crystal's two sides differ, so the barrier is one side's, and is rough, as the potential's slope in the semiconductor's middle is followed in a straight line to the face", "every interface is clean and at 0 K; the search lets the outer 3 to 4 Å of each crystal mix, which for a reactive metal can take up most or all of the contact, as that may be only 11 Å thick", "the search is short and can miss the lowest arrangement, and the barriers have no image lowering or band bending", "the k-mesh is shifted to leave out the zone's centre, so states at a band's very edge aren't sampled; a negative barrier means that the Fermi level lies in the band, and its size is rough", "VASP supplied the band edges' small steps from the k-mesh to the true extrema, and the spin–orbit shift", "the two mixed elements' chemical potentials differ as the energies of formation of AlN and GaN do, or as nearly as the contact allows", "in choosing the cells, any more or less N than a stoichiometric face has was priced at whichever end of the semiconductor's range of chemical potentials favours it least", "AlGaN₂ is an ordered crystal, which stands for the alloy with equal parts"], "electron_barrier_eV": 1.91, "hole_barrier_eV": 2.28, "hse06_band_gap_eV": 4.18, "interface_energy_J_per_m2": 2.02, "interface_energy_with_no_reservoir_J_per_m2": 2.96, "values_are": "means over the cells", "cells_without_a_result": 0, "barrier_standard_error_eV": 0.19, "barrier_standard_error_is": "from the 0.27 eV by which such a contact's cells usually scatter", "chemical_potentials_against_the_elements_eV": {"Al": -2.6, "Ga": -0.65, "N": -0.65, "V": -1.16, "B": -0.58}, "cells": [{"contact_face": "(11-20)", "contact_strains_percent": [4.4, -1.4], "area_angstrom2": 32.1, "formula": "Al18B30Ga20N38V18", "electron_barrier_eV": 2.09, "hole_barrier_eV": 2.09, "interface_energy_J_per_m2": 2.1, "rough_electron_barrier_at_the_opposite_face_eV": 1.38, "k_mesh": [6, 6, 1], "largest_force_eV_per_angstrom": 0.084, "relaxation_settled": true, "thickest_mixed_layer_angstrom": 0.0, "contact_atoms": 48, "contact_atoms_over_3.6_angstrom_from_the_semiconductors": 30, "structure_from_the_learned_potential": {"lattice_angstrom": [[3.145, 5.098, 0.0], [-3.145, 5.098, 0.0], [0.003, -4.462, 38.886]], "species": ["V", "V", "B", "B", "B", "B", "B", "B", "B", "B", "V", "V", "V", "V", "B", "B", "Ga", "Ga", "N", "N", "N", "N", "Al", "Al", "Ga", "Ga", "N", "N", "N", "N", "Al", "Al", "N", "N", "Ga", "Ga", "Al", "N", "Al", "N", "Ga", "N", "Ga", "N", "Al", "N", "Al", "N", "Ga", "N", "Ga", "N", "Al", "N", "Al", "N", "Ga", "N", "Ga", "N", "Al", "N", "Al", "N", "Ga", "N", "Ga", "N", "Al", "N", "Al", "N", "Ga", "N", "Ga", "N", "Al", "Al", "N", "N", "N", "N", "Ga", "Ga", "Al", "Al", "N", "N", "N", "N", "Ga", "Ga", "V", "V", "B", "B", "B", "B", "V", "V", "B", "B", "B", "B", "V", "V", "B", "B", "B", "B", "V", "V", "B", "B", "B", "B", "V", "V", "B", "B", "B", "B", "V", "V"], "cartesian_positions_angstrom": [[-1.572, 4.84, -17.199], [1.573, 4.84, -17.199], [0.001, 1.462, -17.183], [0.001, 6.56, -17.183], [0.002, 8.248, -17.169], [0.002, 3.15, -17.169], [0.001, 0.598, -15.739], [0.001, 5.695, -15.739], [0.0, 9.069, -15.704], [0.0, 3.972, -15.704], [-1.573, 7.407, -15.638], [1.573, 7.407, -15.638], [-1.574, 4.894, -14.463], [1.572, 4.894, -14.463], [0.002, 6.369, -14.168], [0.002, 1.271, -14.168], [0.0, 3.171, -13.318], [-0.0, 8.269, -13.318], [-0.0, 5.384, -13.102], [-0.0, 0.286, -13.102], [-0.002, 3.204, -11.378], [-0.002, 8.302, -11.378], [-0.0, 5.102, -11.257], [-0.0, 10.2, -11.257], [1.571, 7.635, -10.471], [-1.574, 7.635, -10.471], [-1.573, 5.683, -10.413], [1.572, 5.683, -10.413], [-1.574, 3.207, -8.654], [1.572, 3.207, -8.654], [-1.573, 5.1, -8.592], [1.573, 5.1, -8.592], [-0.0, 0.58, -7.711], [-0.0, 5.678, -7.711], [-0.001, 7.644, -7.723], [-0.001, 2.546, -7.723], [0.001, 5.105, -5.89], [-0.0, 3.21, -5.913], [0.001, 0.007, -5.89], [-0.0, 8.308, -5.913], [-1.573, 2.55, -4.994], [1.573, 5.681, -4.994], [1.573, 2.55, -4.994], [-1.573, 5.681, -4.994], [1.573, 5.109, -3.178], [1.573, 3.217, -3.178], [-1.573, 5.109, -3.178], [-1.573, 3.217, -3.178], [0.0, 2.55, -2.27], [0.0, 0.584, -2.27], [0.0, 7.647, -2.27], [0.0, 5.681, -2.27], [0.0, 0.012, -0.454], [0.0, 8.314, -0.454], [0.0, 5.109, -0.454], [0.0, 3.217, -0.454], [1.573, 2.55, 0.454], [-1.573, 5.681, 0.454], [-1.573, 2.55, 0.454], [1.573, 5.681, 0.454], [-1.573, 5.109, 2.27], [-1.573, 3.217, 2.27], [1.573, 5.109, 2.27], [1.573, 3.217, 2.27], [0.0, 7.647, 3.178], [0.0, 5.681, 3.178], [0.0, 2.55, 3.178], [0.0, 0.584, 3.178], [0.0, 5.109, 4.994], [0.0, 3.217, 4.994], [0.0, 0.012, 4.994], [0.0, 8.314, 4.994], [-1.572, 2.556, 5.907], [1.572, 5.688, 5.895], [1.573, 2.556, 5.907], [-1.573, 5.688, 5.895], [-1.572, 5.111, 7.688], [1.574, 5.111, 7.688], [1.573, 3.217, 7.743], [-1.572, 3.217, 7.743], [0.0, 0.592, 8.586], [0.0, 5.69, 8.586], [0.001, 7.654, 8.661], [0.001, 2.557, 8.661], [0.001, 10.209, 10.354], [0.001, 5.112, 10.354], [-0.0, 8.333, 10.496], [-0.0, 3.235, 10.496], [-1.572, 5.731, 11.208], [1.574, 5.731, 11.208], [-1.573, 2.71, 11.541], [1.573, 2.71, 11.541], [-1.569, 5.514, 13.03], [1.576, 5.514, 13.03], [0.004, 9.7, 14.216], [0.004, 4.602, 14.216], [0.003, 6.358, 14.235], [0.003, 1.261, 14.235], [-1.569, 2.94, 14.35], [1.577, 2.94, 14.35], [0.004, 8.89, 15.745], [0.004, 3.792, 15.745], [0.004, 7.185, 15.749], [0.004, 2.087, 15.749], [-1.568, 5.485, 15.811], [1.578, 5.485, 15.811], [0.004, 1.242, 17.248], [0.004, 6.339, 17.248], [0.005, 9.734, 17.246], [0.005, 4.637, 17.246], [1.577, 2.939, 17.24], [-1.569, 2.939, 17.24], [0.005, 8.885, 18.733], [0.005, 3.788, 18.733], [0.005, 7.188, 18.735], [0.005, 2.09, 18.735], [-1.568, 5.486, 18.724], [1.578, 5.486, 18.724], [0.005, 6.337, 20.217], [0.005, 1.24, 20.217], [0.004, 4.638, 20.215], [0.004, 9.735, 20.215], [-1.568, 2.946, 20.23], [1.577, 2.946, 20.23]]}, "structure_relaxed_in_r2scan": {"lattice_angstrom": [[3.145, 5.098, 0.0], [-3.145, 5.098, 0.0], [0.003, -4.469, 38.861]], "species": ["V", "V", "B", "B", "B", "B", "B", "B", "B", "B", "V", "V", "V", "V", "B", "B", "Ga", "Ga", "N", "N", "N", "N", "Al", "Al", "Ga", "Ga", "N", "N", "N", "N", "Al", "Al", "N", "N", "Ga", "Ga", "Al", "N", "Al", "N", "Ga", "N", "Ga", "N", "Al", "N", "Al", "N", "Ga", "N", "Ga", "N", "Al", "N", "Al", "N", "Ga", "N", "Ga", "N", "Al", "N", "Al", "N", "Ga", "N", "Ga", "N", "Al", "N", "Al", "N", "Ga", "N", "Ga", "N", "Al", "Al", "N", "N", "N", "N", "Ga", "Ga", "Al", "Al", "N", "N", "N", "N", "Ga", "Ga", "V", "V", "B", "B", "B", "B", "V", "V", "B", "B", "B", "B", "V", "V", "B", "B", "B", "B", "V", "V", "B", "B", "B", "B", "V", "V", "B", "B", "B", "B", "V", "V"], "cartesian_positions_angstrom": [[-1.573, 4.856, -17.213], [1.573, 4.856, -17.213], [0.0, 1.474, -17.18], [0.0, 6.571, -17.18], [0.0, 8.258, -17.176], [0.0, 3.16, -17.176], [0.0, 0.61, -15.741], [0.0, 5.707, -15.741], [0.0, 9.076, -15.71], [0.0, 3.979, -15.71], [-1.573, 7.428, -15.618], [1.573, 7.428, -15.618], [-1.573, 4.885, -14.455], [1.573, 4.885, -14.455], [0.0, 6.373, -14.17], [0.0, 1.275, -14.17], [0.0, 3.155, -13.32], [0.0, 8.252, -13.32], [0.0, 5.394, -13.105], [0.0, 0.296, -13.105], [-0.0, 3.211, -11.364], [-0.0, 8.308, -11.364], [-0.0, 5.102, -11.264], [-0.0, 10.2, -11.264], [1.573, 7.639, -10.476], [-1.573, 7.639, -10.476], [-1.573, 5.687, -10.409], [1.573, 5.687, -10.409], [-1.573, 3.207, -8.647], [1.573, 3.207, -8.647], [-1.573, 5.101, -8.598], [1.573, 5.101, -8.598], [-0.0, 0.582, -7.708], [-0.0, 5.679, -7.708], [-0.0, 7.644, -7.726], [-0.0, 2.546, -7.726], [-0.0, 5.105, -5.892], [-0.0, 3.21, -5.911], [-0.0, 0.008, -5.892], [-0.0, 8.308, -5.911], [-1.573, 2.55, -4.994], [1.573, 5.681, -4.994], [1.573, 2.55, -4.994], [-1.573, 5.681, -4.994], [1.573, 5.109, -3.178], [1.573, 3.217, -3.178], [-1.573, 5.109, -3.178], [-1.573, 3.217, -3.178], [0.0, 2.55, -2.27], [0.0, 0.584, -2.27], [0.0, 7.647, -2.27], [0.0, 5.681, -2.27], [0.0, 0.012, -0.454], [0.0, 8.314, -0.454], [0.0, 5.109, -0.454], [0.0, 3.217, -0.454], [1.573, 2.55, 0.454], [-1.573, 5.681, 0.454], [-1.573, 2.55, 0.454], [1.573, 5.681, 0.454], [-1.573, 5.109, 2.27], [-1.573, 3.217, 2.27], [1.573, 5.109, 2.27], [1.573, 3.217, 2.27], [0.0, 7.647, 3.178], [0.0, 5.681, 3.178], [0.0, 2.55, 3.178], [0.0, 0.584, 3.178], [0.0, 5.109, 4.994], [0.0, 3.217, 4.994], [0.0, 0.012, 4.994], [0.0, 8.314, 4.994], [-1.573, 2.555, 5.917], [1.573, 5.689, 5.889], [1.573, 2.555, 5.917], [-1.573, 5.689, 5.889], [-1.572, 5.113, 7.692], [1.573, 5.113, 7.692], [1.573, 3.218, 7.744], [-1.572, 3.218, 7.744], [0.001, 0.599, 8.578], [0.001, 5.697, 8.578], [0.001, 7.657, 8.68], [0.001, 2.56, 8.68], [0.001, 10.216, 10.358], [0.001, 5.118, 10.358], [0.001, 8.341, 10.502], [0.001, 3.244, 10.502], [-1.572, 5.738, 11.19], [1.574, 5.738, 11.19], [-1.571, 2.755, 11.586], [1.574, 2.755, 11.586], [-1.571, 5.526, 12.998], [1.575, 5.526, 12.998], [0.002, 9.705, 14.175], [0.002, 4.608, 14.175], [0.002, 6.366, 14.205], [0.002, 1.268, 14.205], [-1.57, 2.934, 14.323], [1.575, 2.934, 14.323], [0.002, 8.89, 15.71], [0.002, 3.792, 15.71], [0.002, 7.19, 15.719], [0.002, 2.092, 15.719], [-1.57, 5.487, 15.759], [1.575, 5.487, 15.759], [0.003, 1.246, 17.217], [0.003, 6.344, 17.217], [0.003, 9.732, 17.213], [0.003, 4.635, 17.213], [1.575, 2.938, 17.212], [-1.57, 2.938, 17.212], [0.003, 8.889, 18.701], [0.003, 3.791, 18.701], [0.003, 7.188, 18.704], [0.003, 2.09, 18.704], [-1.57, 5.487, 18.692], [1.575, 5.487, 18.692], [0.003, 6.344, 20.186], [0.003, 1.246, 20.186], [0.003, 4.638, 20.188], [0.003, 9.735, 20.188], [-1.57, 2.94, 20.186], [1.575, 2.94, 20.186]]}}, {"contact_face": "(0001)", "contact_strains_percent": [5.3, -1.4], "area_angstrom2": 32.1, "formula": "Al18B33Ga20N38V20", "electron_barrier_eV": 1.72, "hole_barrier_eV": 2.47, "interface_energy_J_per_m2": 1.93, "rough_electron_barrier_at_the_opposite_face_eV": 1.84, "k_mesh": [6, 6, 1], "largest_force_eV_per_angstrom": 0.075, "relaxation_settled": true, "thickest_mixed_layer_angstrom": 0.0, "contact_atoms": 53, "contact_atoms_over_3.6_angstrom_from_the_semiconductors": 38, "structure_from_the_learned_potential": {"lattice_angstrom": [[3.145, 5.098, 0.0], [-3.145, 5.098, 0.0], [-1.577, 0.327, 40.293]], "species": ["V", "V", "V", "V", "B", "B", "B", "B", "B", "B", "B", "B", "V", "V", "V", "V", "B", "Ga", "Ga", "N", "N", "N", "N", "Al", "Al", "N", "Ga", "Ga", "N", "Al", "N", "N", "Al", "N", "N", "Ga", "Ga", "Al", "N", "Al", "N", "Ga", "N", "Ga", "N", "Al", "N", "Al", "N", "Ga", "N", "Ga", "N", "Al", "N", "Al", "N", "Ga", "N", "Ga", "N", "Al", "N", "Al", "N", "Ga", "N", "Ga", "N", "Al", "N", "Al", "N", "Ga", "N", "Ga", "N", "Al", "Al", "N", "N", "N", "N", "Ga", "Ga", "Al", "Al", "N", "N", "N", "N", "Ga", "Ga", "V", "V", "V", "V", "B", "B", "B", "B", "B", "B", "B", "B", "V", "V", "V", "V", "B", "B", "B", "B", "B", "B", "B", "B", "V", "V", "V", "V", "B", "B", "B", "B", "B", "B", "B", "B"], "cartesian_positions_angstrom": [[-0.006, 0.382, -18.12], [0.007, 5.479, -18.12], [-1.571, 2.929, -18.126], [1.574, 2.934, -18.122], [-1.572, 6.33, -16.615], [-1.573, 4.629, -16.582], [0.0, 2.066, -16.575], [-0.0, 7.164, -16.574], [-0.01, 8.896, -16.56], [0.01, 3.797, -16.56], [1.572, 6.329, -16.514], [1.572, 4.63, -16.495], [-1.572, 2.96, -15.271], [1.574, 2.87, -15.248], [0.075, 0.397, -15.089], [-0.074, 5.492, -15.088], [-1.574, 6.018, -13.502], [0.138, 7.765, -13.204], [-0.142, 2.668, -13.202], [-0.242, 5.727, -13.068], [0.238, 0.632, -13.067], [0.002, 8.311, -11.362], [-0.003, 3.214, -11.361], [0.016, 10.196, -11.319], [-0.015, 5.099, -11.32], [1.573, 5.673, -10.464], [-1.573, 7.63, -10.454], [1.572, 7.634, -10.438], [-1.572, 5.675, -10.402], [1.573, 5.104, -8.62], [1.572, 3.211, -8.644], [-1.573, 3.202, -8.632], [-1.572, 5.1, -8.598], [-0.004, 0.579, -7.714], [0.004, 5.677, -7.714], [0.003, 2.542, -7.717], [-0.004, 7.64, -7.717], [0.002, 5.106, -5.892], [0.0, 3.211, -5.908], [-0.001, 0.008, -5.892], [-0.001, 8.309, -5.908], [-1.573, 2.55, -4.994], [1.573, 5.681, -4.994], [1.573, 2.55, -4.994], [-1.573, 5.681, -4.994], [1.573, 5.109, -3.178], [1.573, 3.217, -3.178], [-1.573, 5.109, -3.178], [-1.573, 3.217, -3.178], [0.0, 2.55, -2.27], [0.0, 0.584, -2.27], [0.0, 7.647, -2.27], [0.0, 5.681, -2.27], [0.0, 0.012, -0.454], [0.0, 8.314, -0.454], [0.0, 5.109, -0.454], [0.0, 3.217, -0.454], [1.573, 2.55, 0.454], [-1.573, 5.681, 0.454], [-1.573, 2.55, 0.454], [1.573, 5.681, 0.454], [-1.573, 5.109, 2.27], [-1.573, 3.217, 2.27], [1.573, 5.109, 2.27], [1.573, 3.217, 2.27], [0.0, 7.647, 3.178], [0.0, 5.681, 3.178], [0.0, 2.55, 3.178], [0.0, 0.584, 3.178], [0.0, 5.109, 4.994], [0.0, 3.217, 4.994], [0.0, 0.012, 4.994], [0.0, 8.314, 4.994], [-1.572, 2.551, 5.887], [1.572, 5.685, 5.905], [1.573, 2.551, 5.887], [-1.573, 5.685, 5.905], [-1.572, 5.108, 7.702], [1.573, 5.108, 7.702], [1.572, 3.216, 7.732], [-1.573, 3.216, 7.732], [-0.0, 0.581, 8.613], [-0.0, 5.679, 8.613], [0.0, 7.634, 8.604], [0.0, 2.536, 8.604], [0.0, 10.204, 10.413], [0.0, 5.106, 10.413], [-0.002, 8.328, 10.47], [-0.002, 3.23, 10.47], [-1.573, 5.681, 11.25], [1.572, 5.681, 11.25], [-1.574, 7.633, 11.327], [1.572, 7.633, 11.327], [-1.573, 5.818, 13.207], [1.571, 5.818, 13.207], [-0.002, 3.231, 13.318], [-0.002, 8.328, 13.318], [-0.002, 10.047, 14.616], [-0.002, 4.95, 14.617], [-0.002, 1.559, 14.64], [-1.574, 4.118, 14.639], [1.571, 4.118, 14.639], [-0.002, 6.656, 14.641], [-1.575, 7.494, 14.69], [1.571, 7.494, 14.69], [-0.002, 8.357, 16.206], [-0.002, 3.259, 16.206], [-1.576, 5.803, 16.207], [1.57, 5.803, 16.207], [-0.003, 10.046, 17.681], [1.57, 7.498, 17.684], [-1.575, 7.498, 17.684], [-0.003, 4.949, 17.681], [-0.003, 1.564, 17.681], [-1.576, 4.113, 17.685], [1.57, 4.113, 17.685], [-0.003, 6.662, 17.681], [1.569, 5.806, 19.192], [-0.003, 8.355, 19.19], [-0.003, 3.258, 19.191], [-1.575, 5.806, 19.191], [-0.003, 10.048, 20.698], [1.569, 7.499, 20.697], [-1.576, 7.499, 20.697], [-0.003, 4.95, 20.698], [-0.004, 1.566, 20.697], [-1.576, 4.114, 20.698], [1.569, 4.114, 20.698], [-0.003, 6.663, 20.699]]}, "structure_relaxed_in_r2scan": {"lattice_angstrom": [[3.145, 5.098, 0.0], [-3.145, 5.098, 0.0], [-1.574, 0.409, 40.231]], "species": ["V", "V", "V", "V", "B", "B", "B", "B", "B", "B", "B", "B", "V", "V", "V", "V", "B", "Ga", "Ga", "N", "N", "N", "N", "Al", "Al", "N", "Ga", "Ga", "N", "Al", "N", "N", "Al", "N", "N", "Ga", "Ga", "Al", "N", "Al", "N", "Ga", "N", "Ga", "N", "Al", "N", "Al", "N", "Ga", "N", "Ga", "N", "Al", "N", "Al", "N", "Ga", "N", "Ga", "N", "Al", "N", "Al", "N", "Ga", "N", "Ga", "N", "Al", "N", "Al", "N", "Ga", "N", "Ga", "N", "Al", "Al", "N", "N", "N", "N", "Ga", "Ga", "Al", "Al", "N", "N", "N", "N", "Ga", "Ga", "V", "V", "V", "V", "B", "B", "B", "B", "B", "B", "B", "B", "V", "V", "V", "V", "B", "B", "B", "B", "B", "B", "B", "B", "V", "V", "V", "V", "B", "B", "B", "B", "B", "B", "B", "B"], "cartesian_positions_angstrom": [[-0.026, 0.306, -18.048], [0.026, 5.404, -18.048], [-1.573, 2.838, -18.077], [1.573, 2.865, -18.069], [-1.573, 6.252, -16.547], [-1.573, 4.554, -16.555], [0.006, 1.993, -16.518], [-0.006, 7.09, -16.518], [-0.011, 8.812, -16.521], [0.011, 3.715, -16.521], [1.573, 6.253, -16.457], [1.573, 4.557, -16.454], [-1.573, 2.897, -15.253], [1.573, 2.807, -15.197], [0.083, 0.31, -15.027], [-0.083, 5.408, -15.027], [-1.573, 6.188, -13.521], [0.109, 7.854, -13.215], [-0.109, 2.757, -13.215], [-0.244, 5.738, -13.086], [0.243, 0.64, -13.086], [0.004, 8.345, -11.347], [-0.004, 3.247, -11.347], [0.016, 10.228, -11.328], [-0.016, 5.131, -11.328], [1.573, 5.707, -10.455], [-1.573, 7.661, -10.464], [1.573, 7.666, -10.448], [-1.573, 5.708, -10.399], [1.573, 5.121, -8.63], [1.573, 3.228, -8.636], [-1.573, 3.222, -8.624], [-1.573, 5.118, -8.609], [-0.004, 0.594, -7.712], [0.004, 5.692, -7.712], [0.003, 2.557, -7.723], [-0.003, 7.655, -7.723], [0.002, 5.11, -5.902], [0.001, 3.214, -5.902], [-0.002, 0.012, -5.902], [-0.001, 8.312, -5.902], [-1.573, 2.55, -4.994], [1.573, 5.681, -4.994], [1.573, 2.55, -4.994], [-1.573, 5.681, -4.994], [1.573, 5.109, -3.178], [1.573, 3.217, -3.178], [-1.573, 5.109, -3.178], [-1.573, 3.217, -3.178], [0.0, 2.55, -2.27], [0.0, 0.584, -2.27], [0.0, 7.647, -2.27], [0.0, 5.681, -2.27], [0.0, 0.012, -0.454], [0.0, 8.314, -0.454], [0.0, 5.109, -0.454], [0.0, 3.217, -0.454], [1.573, 2.55, 0.454], [-1.573, 5.681, 0.454], [-1.573, 2.55, 0.454], [1.573, 5.681, 0.454], [-1.573, 5.109, 2.27], [-1.573, 3.217, 2.27], [1.573, 5.109, 2.27], [1.573, 3.217, 2.27], [0.0, 7.647, 3.178], [0.0, 5.681, 3.178], [0.0, 2.55, 3.178], [0.0, 0.584, 3.178], [0.0, 5.109, 4.994], [0.0, 3.217, 4.994], [0.0, 0.012, 4.994], [0.0, 8.314, 4.994], [-1.573, 2.549, 5.901], [1.573, 5.686, 5.894], [1.573, 2.549, 5.901], [-1.573, 5.686, 5.894], [-1.573, 5.11, 7.71], [1.572, 5.11, 7.71], [1.572, 3.214, 7.72], [-1.573, 3.214, 7.72], [-0.0, 0.588, 8.6], [-0.0, 5.685, 8.601], [-0.0, 7.636, 8.619], [-0.0, 2.539, 8.619], [-0.001, 10.216, 10.428], [-0.001, 5.118, 10.43], [-0.001, 8.336, 10.437], [-0.001, 3.238, 10.439], [-1.574, 5.701, 11.249], [1.573, 5.701, 11.249], [-1.573, 7.658, 11.358], [1.571, 7.658, 11.358], [-1.565, 5.801, 13.25], [1.562, 5.801, 13.25], [-0.001, 3.271, 13.378], [-0.001, 8.361, 13.378], [-0.001, 10.063, 14.649], [-0.001, 4.964, 14.658], [-0.001, 1.568, 14.654], [-1.574, 4.125, 14.691], [1.572, 4.125, 14.691], [-0.001, 6.667, 14.664], [-1.574, 7.503, 14.697], [1.572, 7.503, 14.697], [-0.001, 8.373, 16.231], [-0.001, 3.269, 16.232], [-1.579, 5.81, 16.209], [1.577, 5.81, 16.209], [-0.001, 10.054, 17.698], [1.571, 7.504, 17.696], [-1.574, 7.504, 17.696], [-0.001, 4.958, 17.695], [-0.001, 1.572, 17.694], [-1.574, 4.121, 17.699], [1.571, 4.121, 17.699], [-0.001, 6.669, 17.689], [1.573, 5.812, 19.2], [-0.002, 8.359, 19.193], [-0.002, 3.263, 19.195], [-1.576, 5.812, 19.2], [-0.002, 10.052, 20.7], [1.571, 7.504, 20.697], [-1.574, 7.504, 20.697], [-0.002, 4.954, 20.696], [-0.002, 1.568, 20.703], [-1.574, 4.117, 20.697], [1.571, 4.117, 20.697], [-0.002, 6.668, 20.697]]}}], "notes_on_the_results": {"notes": ["the search could add or remove atoms at the chemical potentials given, as if from a reservoir, and the interface energy includes what that gained; had the two crystals been their only source, with pure elements left over or the alloy's proportions shifted, the same cells would give 2.96 J/m², or less if those elements reacted in turn"]}, "run_times": ["structure search with the learned potential PET-MAD, 4 runs (124 to 129 atoms): 660 to 892 s each on 16 vCPUs (AMD EPYC).", "r²SCAN relaxation in our DFT code, 2 runs (124 to 129 atoms): 220 to 483 s each on 16 vCPUs (AMD EPYC, Intel Xeon).", "r²SCAN single point in our DFT code (124 atoms): 472 s on 16 vCPUs (AMD EPYC).", "r²SCAN single point in our DFT code (129 atoms): 173 s on 16 vCPUs (AMD EPYC)."]}